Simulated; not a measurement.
{"conductor": "CuAl2 (θ phase)", "grain_boundary": "asymmetric 31° boundary (-5 -3 4)/(-3 2 1)", "guest": "O", "series": ["O at the asymmetric 31° boundary (-5 -3 4)/(-3 2 1) of CuAl2 (θ phase)", "5.44 guests per nm² at the asymmetric 31° boundary (-5 -3 4)/(-3 2 1) of CuAl2 (θ phase)"], "method_of_the_energies": "Plane-wave PAW DFT in our DFT code, at 0 K, without vibrations or spin–orbit coupling. The periodic cell has 246 atoms, and two boundaries about 16 Å apart, which an inversion makes alike. r²SCAN relaxed its atoms (to 0.015 eV/Å, on a coarser mesh, and without the program's test for saddles) and its third vector. The energies are single points on a mesh of 18 k-points in the whole zone, in a single layer along the normal, with a Gaussian smearing of 0.15 eV extrapolated to none, and with the search for lower electronic states on. Those in PBEsol and RPBE are on r²SCAN's structures, scaled evenly to each method's own bulk volume. The plane waves fade out smoothly around 540 eV in r²SCAN, 510 eV in PBEsol and 510 eV in RPBE. The segregation energy is the mean cost of moving a guest to the boundary from the perfect crystal, so a negative one favours the boundary. In the perfect crystal the guest is taken as an added atom, and has the lowest of 2 forms that r²SCAN relaxed, in holes that a learned potential proposed. That cell is fixed, and has 144 sites and 66 k-points. Any of the host's formula units that are gained or lost count at the bulk's energy. The clean boundary has the same cutoffs and k-points.", "method_of_the_resistance": "Landauer transmission at zero bias between two semi-infinite perfect crystals, from plane-wave PAW DFT in our DFT code, in r²SCAN, PBEsol and LAK (the meta-GGA of Lebeda, Aschebrock and Kümmel), all on one structure. The junction's potential comes from a slab of 351 atoms, with about 15 Å or more of each crystal, k-points that span 38 Å or more, a Gaussian smearing of 0.1 eV and no search for lower electronic states. Each crystal's potential comes from a bulk run of its own. The plane waves fade out smoothly around 540 eV in r²SCAN, 510 eV in PBEsol and 570 eV in LAK. The conductance per area, G, is averaged over the electrons' energies at 300 K, with the atoms at rest, and is summed over 42 inequivalent k-points in r²SCAN, on a fixed mesh of 10×8. With G₁ and G₂ the perfect crystals' ballistic conductances, the specific resistance is 1/G − (1/G₁ + 1/G₂)/2, a formula that takes the arriving electrons' directions to be randomised. 1 fΩ m² is 10⁻¹⁵ Ω m². The junction is one boundary of the periodic cell, cut midway to the next on each side, and not relaxed again. The program's second, refined self-consistent run was left out.", "structure_found_by": "The clean boundary is the lowest that r²SCAN relaxed after a search on learned potentials. Each of its repeats was given 6 guests. 4 independent searches, and one more from their best, made 8,031 trials on the learned NEP89 and PET-MAD-XS, many with annealing, that varied the guests' places and the host's atoms. The learned PET-MAD ranked the best, and another learned potential annealed the lowest again. r²SCAN relaxed 18 candidates, and this is the lowest that ended soundly, as the relaxation's mesh ranked them. No larger repeat was tried, and the search kept the boundary to a layer about 10 Å thick. The host could rebuild, so the added resistance includes any change of the host's own form, and the segregation energy any gain that the clean boundary's search had missed.", "tests": "For three lone O and C atoms at such boundaries in Ru and Cu, finer meshes at the boundary changed the segregation energy by at most 0.025 eV (2.5%). A finer sum over k-points, with 15 Å of each crystal in place of 11, changed the added resistance by at most 3% of itself. Thicker grains weren't tested with a guest. Without one, grains about 1.7 times as thick changed the resistance by 7% in MoSi2, by 4% in Cu and by under 2% in seven other conductors. On 15 ordered grain boundaries in 11 conductors, 25 Å of each crystal in the slab changed the resistance by at most 0.5%. As a second code, SIESTA with TBtrans repeated 21 of our smaller general boundaries and faults in PBEsol, on the same structures and by the same formula. Of those, 9 had guests, and all were drawn at random. Our DFT code's whole resistance differed from SIESTA's by a median 0.9%, and by at most 19%.", "lab_check": "We found no usable measurement of what a known amount of an impurity adds to a boundary's resistance. On elemental metals' clean boundaries this method missed its lab check, as in earlier studies, since real polycrystals resisted up to several times as much. These energies haven't been compared with measurements.", "geometry": {"chosen": "At random, from the boundaries with unlike planes on the two sides that fit a small periodic cell, are turned by over 15° and lie over 10° from a symmetric one. It stands for a general boundary, but isn't a draw from a real film's.", "lower grain": {"plane": "(-5 -3 4)", "along_x": "[1 -3 -1]"}, "upper grain": {"plane": "(-3 2 1)", "along_x": "[-1 -1 -1]"}, "disorientation_deg": 31, "that_smallest_equivalent_rotation's_axis_from_the_boundary's_normal_deg": 90, "largest_strain_of_either_grain_in_the_plane_percent": 0.4, "r²SCAN_lattice_constants_A": [6.001, 6.001, 4.8]}, "doubts": ["Some of these results are doubtful; see the notes after them."], "guests_per_nm2": 5.44, "segregation_energy_eV": {"r²SCAN": -0.4, "PBEsol": -0.32, "RPBE": -0.37}, "resistance": {"r²SCAN": {"specific_resistance_fOhm_m2": 1.47, "conductance_per_fOhm_m2": 0.3956, "perfect_crystal's_ballistic_conductance_per_fOhm_m2": {"lower grain": 0.962, "upper grain": 0.933}, "percent_of_channels_reflected": {"lower grain": 58.9, "upper grain": 57.6}, "percent_that_must_reflect_for_want_of_a_channel_at_the_same_wavevector_of_this_cell": {"lower grain": 7.0, "upper grain": 4.0}, "change_in_the_resistance_on_every_other_k_point_percent": -0.9}, "PBEsol": {"specific_resistance_fOhm_m2": 1.37, "conductance_per_fOhm_m2": 0.4189, "perfect_crystal's_ballistic_conductance_per_fOhm_m2": {"lower grain": 0.995, "upper grain": 0.964}, "percent_of_channels_reflected": {"lower grain": 57.9, "upper grain": 56.5}, "percent_that_must_reflect_for_want_of_a_channel_at_the_same_wavevector_of_this_cell": {"lower grain": 6.0, "upper grain": 3.0}, "change_in_the_resistance_on_every_other_k_point_percent": -0.1}, "LAK": {"specific_resistance_fOhm_m2": 1.53, "conductance_per_fOhm_m2": 0.3836, "perfect_crystal's_ballistic_conductance_per_fOhm_m2": {"lower grain": 0.944, "upper grain": 0.915}, "percent_of_channels_reflected": {"lower grain": 59.3, "upper grain": 58.1}, "percent_that_must_reflect_for_want_of_a_channel_at_the_same_wavevector_of_this_cell": {"lower grain": 7.0, "upper grain": 4.0}, "change_in_the_resistance_on_every_other_k_point_percent": -0.5}}, "its_range_across_methods_as_percent_of_their_mean": 11.3, "resistivity_that_one_such_boundary_across_a_line_every_10_nm_would_add_uOhm_cm": {"r²SCAN": 14.7, "PBEsol": 13.7, "LAK": 15.3}, "the_clean_boundary": {"r²SCAN_energy_J_m2": 0.49, "specific_resistance_fOhm_m2": {"r²SCAN": 0.999, "PBEsol": 0.932, "LAK": 1.03}}, "added_resistance": {"fOhm_m2": {"r²SCAN": 0.473, "PBEsol": 0.434, "LAK": 0.496}, "as_percent_of_the_clean": {"r²SCAN": 47.3, "PBEsol": 46.6, "LAK": 48.0}, "agreement": "Every method has the resistance rise.", "fOhm_m2_on_every_other_k_point": {"r²SCAN": 0.454, "PBEsol": 0.417, "LAK": 0.484}}, "the_boundary": {"about": "In r²SCAN, against the perfect crystal with as many atoms. An atom is disturbed if its dozen or so nearest neighbours lie, as a root mean square, over 0.24 Å from their places on either side, where one of the wrong element counts as missing. Those counts, the distances and the holes are of the host's atoms alone. A guest's neighbours reach to 1.25 times its shortest bond to another element, allowing for the atoms' sizes.", "guests": [{"height_over_the_boundary's_plane_A": -0.4, "neighbours_A": [["Al", 1.78], ["Al", 1.8], ["Al", 1.81]], "Voronoi_volume_A3": 11.1}, {"height_over_the_boundary's_plane_A": 0.6, "neighbours_A": [["Al", 1.86], ["Al", 1.89], ["Al", 1.96], ["Al", 1.98]], "Voronoi_volume_A3": 10.8}, {"height_over_the_boundary's_plane_A": -2.1, "neighbours_A": [["Al", 1.82], ["Al", 1.83], ["Al", 1.91], ["Al", 2.0]], "Voronoi_volume_A3": 10.5}, {"height_over_the_boundary's_plane_A": 1.4, "neighbours_A": [["Al", 1.77], ["Al", 1.83], ["Al", 1.84]], "Voronoi_volume_A3": 12.0}, {"height_over_the_boundary's_plane_A": 0.0, "neighbours_A": [["Al", 1.81], ["Al", 1.82], ["Al", 1.83]], "Voronoi_volume_A3": 13.3}, {"height_over_the_boundary's_plane_A": 1.3, "neighbours_A": [["Al", 1.83], ["Al", 1.88], ["Al", 2.02], ["Al", 2.07]], "Voronoi_volume_A3": 11.2}], "the_guest_in_the_bulk": {"sort": "an added atom", "neighbours_A": [["Al", 1.92], ["Al", 1.92], ["Al", 1.92], ["Al", 1.92]], "Voronoi_volume_A3": 10.6}, "with_the_guests": {"repeat's_area_A2": 110.3, "excess_volume_A3_per_A2": 0.41, "disturbed_atoms_per_nm2": 54.4, "thickness_of_their_layer_A": 9.5, "change_in_pairs_within_2.96_A_per_nm2": {"Al–Al": 15.4, "Al–Cu": -8.2, "Cu–Cu": 2.7}, "shortest_distances_A": {"Al–Al": {"here": 2.61, "in_the_bulk": 2.7}, "Al–Cu": {"here": 2.4, "in_the_bulk": 2.56}, "Cu–Cu": {"here": 2.36, "in_the_bulk": 2.4}}, "roomiest_hole's_distance_to_its_atoms_A": {"here": 2.65, "in_the_bulk": 1.85}}, "clean": {"repeat's_area_A2": 110.3, "excess_volume_A3_per_A2": 0.05, "disturbed_atoms_per_nm2": 42.6, "thickness_of_their_layer_A": 7.5, "change_in_pairs_within_2.96_A_per_nm2": {"Al–Al": 19.9, "Al–Cu": -2.7, "Cu–Cu": -0.9}, "shortest_distances_A": {"Al–Al": {"here": 2.62, "in_the_bulk": 2.7}, "Al–Cu": {"here": 2.34, "in_the_bulk": 2.56}, "Cu–Cu": {"here": 2.35, "in_the_bulk": 2.4}}, "roomiest_hole's_distance_to_its_atoms_A": {"here": 2.13, "in_the_bulk": 1.85}}}, "structure": {"repeat_in_the_plane_A": [[9.7691, 0.0, 0.0], [3.799, 11.289, 0.0]], "lower_crystal": {"fills_the_heights_below_A": 0.0, "vectors_A": [[-9.7691, 0.0, 0.0], [-3.799, -11.289, 0.0], [3.1029, 3.6834, 0.7826]], "atoms_A": [["Cu", 10.455, 4.427, 2.738], ["Cu", 9.874, 6.146, 4.306], ["Al", 7.407, 4.382, -0.218], ["Al", 11.671, 6.669, 2.565], ["Al", 10.498, 5.018, 0.249], ["Al", 8.58, 6.032, 2.099]]}, "atoms_between_A": [["Al", 6.191, 6.895, 0.239], ["Al", 10.504, 5.014, 0.249], ["Cu", 4.928, 4.661, 0.379], ["Cu", 11.721, 10.305, 0.394], ["Al", 6.188, 9.962, 0.559], ["Al", 10.512, 8.067, 0.574], ["Al", 9.261, 10.579, 1.01], ["Al", 3.832, 8.714, 1.036], ["Cu", 1.254, 2.695, 1.157], ["Cu", 8.059, 8.365, 1.203], ["Al", 5.485, 2.339, 1.263], ["Al", 9.798, 0.478, 1.333], ["Al", 8.561, 2.976, 1.736], ["Al", 3.138, 1.089, 1.808], ["Cu", 4.362, 6.406, 1.939], ["Cu", 7.345, 0.728, 1.945], ["Al", 8.609, 6.052, 2.091], ["Al", 3.133, 4.148, 2.097], ["Al", 6.256, 4.792, 2.519], ["Al", 11.688, 6.656, 2.551], ["Cu", 10.438, 4.391, 2.727], ["Cu", 7.468, 10.061, 2.806], ["Al", 6.269, 7.81, 2.912], ["Al", 11.682, 9.731, 2.92], ["Al", 4.975, 10.398, 3.312], ["Al", 9.345, 8.451, 3.413], ["Cu", 6.78, 2.457, 3.456], ["Cu", 3.812, 8.142, 3.524], ["Al", 1.172, 2.062, 3.662], ["Al", 5.625, 0.199, 3.735], ["Al", 4.319, 2.701, 4.013], ["Al", 8.58, 0.829, 4.236], ["Cu", 9.902, 6.153, 4.25], ["Cu", 3.128, 0.536, 4.3], ["Al", 4.304, 5.783, 4.367], ["Al", 8.712, 3.77, 4.498], ["Al", 7.468, 6.394, 4.871], ["Al", 1.973, 4.488, 4.898], ["Cu", 6.179, 4.233, 4.922], ["Cu", 12.994, 9.929, 5.139], ["Al", 11.67, 7.732, 5.167], ["Al", 7.816, 9.688, 5.327], ["Al", 4.959, 8.102, 5.751], ["Cu", 2.436, 2.206, 5.862], ["Al", 10.616, 10.277, 5.948], ["Cu", 9.272, 7.884, 5.975], ["Al", 6.744, 2.014, 5.985], ["Al", 5.238, 11.085, 6.046], ["O", 6.233, 9.354, 6.169], ["Al", 4.253, 3.849, 6.435], ["Al", 4.448, 0.832, 6.54], ["Cu", 5.626, 5.904, 6.575], ["Al", 9.892, 5.558, 6.621], ["Cu", 7.786, 4.148, 6.813], ["Al", 10.12, 2.8, 6.884], ["Al", 3.014, 6.275, 7.068], ["Al", 3.076, 9.079, 7.397], ["Al", 7.709, 6.831, 7.619], ["Cu", 8.911, 10.017, 7.751], ["O", 5.351, 10.868, 7.838], ["Al", 6.403, 9.431, 8.068], ["Al", 10.486, 7.871, 8.136], ["O", 9.579, 1.661, 8.213], ["Cu", 5.257, 2.45, 8.255], ["Al", 2.764, 2.558, 8.29], ["Cu", 4.92, 7.392, 8.465], ["Al", 7.977, 2.421, 8.595], ["Al", 6.227, 4.739, 8.755], ["Al", 11.107, 4.745, 8.786], ["O", 12.782, 10.292, 8.811], ["Cu", 3.81, 4.756, 8.868], ["Cu", 8.658, 4.796, 9.039], ["Al", 10.958, 10.648, 9.142], ["Al", 0.631, 0.339, 9.154], ["O", 2.432, 1.272, 9.553], ["Al", 4.295, 0.489, 9.568], ["O", 7.409, 1.102, 9.633], ["Cu", 2.505, 6.766, 9.682], ["Al", 8.454, 8.87, 9.92], ["Cu", 7.264, 6.654, 9.991], ["Al", 3.578, 8.953, 10.124], ["Cu", 6.009, 8.648, 10.502], ["Al", 9.721, 6.394, 10.638], ["Cu", 10.904, 8.546, 10.643], ["Al", 4.887, 3.258, 10.692], ["Al", 4.84, 6.332, 10.736], ["Al", 9.802, 3.544, 10.925], ["Al", 2.507, 4.636, 11.232], ["Al", 7.185, 4.557, 11.32], ["Al", 2.225, 1.453, 11.411], ["Cu", 9.673, 10.441, 11.414], ["Al", 7.158, 1.358, 11.435], ["Cu", 4.807, 10.53, 11.456], ["Cu", 4.708, 1.136, 12.039], ["Cu", 9.627, 1.213, 12.044], ["Al", 7.222, 10.223, 12.104], ["Al", 12.127, 10.248, 12.211], ["Al", 2.441, 7.178, 12.329], ["Al", 7.263, 7.183, 12.393], ["Al", 4.788, 8.426, 12.848], ["Al", 9.653, 8.357, 12.853], ["Cu", 3.517, 3.053, 12.874], ["Cu", 8.389, 3.067, 12.924], ["Al", 9.669, 5.304, 13.118], ["Al", 4.807, 5.254, 13.136], ["Al", 5.961, 2.752, 13.616], ["Al", 1.096, 2.789, 13.672], ["Cu", 2.367, 5.021, 13.732], ["Cu", 7.232, 4.999, 13.799], ["Al", 9.796, 11.019, 13.857], ["Al", 4.909, 11.046, 13.886], ["Al", 3.496, 0.957, 14.335], ["Al", 8.368, 0.969, 14.347], ["Cu", 10.947, 6.937, 14.563], ["Cu", 6.031, 6.952, 14.569], ["Al", 7.302, 9.159, 14.594], ["Al", 12.191, 9.156, 14.632], ["Al", 8.477, 6.674, 15.251], ["Al", 3.611, 6.658, 15.263], ["Cu", 9.746, 8.877, 15.318], ["Cu", 4.86, 8.897, 15.337], ["Al", 3.635, 3.586, 15.399], ["Al", 8.507, 3.604, 15.454]], "upper_crystal": {"fills_the_heights_above_A": 15.699, "vectors_A": [[-4.8846, 0.0, 0.0], [1.0856, -11.289, 0.0], [-2.3837, 3.8727, 1.57]], "atoms_A": [["Cu", 10.933, 6.95, 14.523], ["Cu", 9.744, 8.889, 15.306], ["Al", 8.511, 3.596, 15.45], ["Al", 9.665, 8.369, 12.809], ["Al", 9.684, 5.303, 13.025], ["Al", 8.492, 6.662, 15.234]]}}, "notes_on_the_results": {"doubts": ["The host has changed its form, which the added resistance includes. With the guests taken out again, r²SCAN relaxes it to 0.82 eV a repeat above the clean form, where it has 1.08 fΩ m² against the clean form's 0.999."]}, "run_times": ["search for the boundary's low forms, on the learned potentials NEP89, PET-MAD-XS and PET-MAD, 5 runs: 5,645 to 5,697 s each on 32 vCPUs (AMD EPYC).", "anneals by molecular dynamics, and relaxations with a learned potential, and not DFT (246 atoms): 655 s on one shared H100.", "r²SCAN relaxation of a form of the boundary, in our DFT code, 18 runs (246 atoms): 14 to 21 s each on one H100.", "r²SCAN single points of the grains' perfect crystals, in our DFT code (6 atoms): 6 s on one H200.", "r²SCAN relaxation of the clean boundary, in our DFT code (234 atoms): 15 s on one H200.", "relaxations of the guest in the perfect crystal's holes, on the learned potential PET-MAD (145 atoms): 331 s on 32 vCPUs (AMD EPYC).", "r²SCAN relaxation of the guest in the perfect crystal, in our DFT code, 2 runs (145 atoms): 13 to 18 s each on one H200.", "r²SCAN single point of the perfect supercell, in our DFT code, 2 runs (144 atoms): 9 to 60 s each on one H200.", "r²SCAN single point of the guest in the perfect crystal, in our DFT code (145 atoms): 54 s on one H200.", "PBEsol relaxation of the bulk, in our DFT code (6 atoms): 36 s on 16 vCPUs (AMD EPYC).", "PBEsol single point of the guest in the perfect crystal, in our DFT code (145 atoms): 36 s on one H200.", "PBEsol single point of the perfect supercell, in our DFT code (144 atoms): 23 s on one H200.", "RPBE relaxation of the bulk, in our DFT code (6 atoms): 35 s on 16 vCPUs (AMD EPYC).", "RPBE single point of the guest in the perfect crystal, in our DFT code (145 atoms): 38 s on one H200.", "RPBE single point of the perfect supercell, in our DFT code (144 atoms): 26 s on one H200.", "r²SCAN single point of the bicrystal with its guests, in our DFT code (246 atoms): 52 s on one H100.", "r²SCAN single points of the grains' perfect crystals, in our DFT code (6 atoms): 16 s on one H100.", "PBEsol single point of the bicrystal with its guests, in our DFT code (246 atoms): 31 s on one H100.", "PBEsol single points of the grains' perfect crystals, in our DFT code (6 atoms): 13 s on one H100.", "RPBE single point of the bicrystal with its guests, in our DFT code (246 atoms): 32 s on one H100.", "RPBE single points of the grains' perfect crystals, in our DFT code (6 atoms): 15 s on one H100.", "r²SCAN single point of the bicrystal, in our DFT code (234 atoms): 45 s on one H100.", "PBEsol single point of the bicrystal, in our DFT code (234 atoms): 30 s on one H100.", "RPBE single point of the bicrystal, in our DFT code (234 atoms): 33 s on one H100.", "r²SCAN transmission in our DFT code, 3 runs (345 to 351 atoms): 146 to 157 s each on one H100.", "PBEsol transmission in our DFT code, 2 runs (345 to 351 atoms): 131 to 134 s each on one H100.", "LAK transmission in our DFT code, 2 runs (345 to 351 atoms): 161 to 177 s each on one H100.", "r²SCAN relaxation of the boundary with its guests taken out again, in our DFT code (234 atoms): 17 s on one H100."]}